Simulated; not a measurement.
{"formula": "C14H12CdN8S2", "space_group": "P-1", "property": "Seebeck coefficient against doping and temperature", "of": {"carriers": "electrons"}, "method": {"name": "Boltzmann equation at a constant relaxation time, on r²SCAN's bands with spin–orbit coupling and without rVV10", "program": "The DFT code and BoltzTraP2 26.3.1", "known_error": "In our only tests with gaps over 1 eV in r²SCAN, on three oxides and TiCoSb, whose gaps reach 2.2 eV, it fell short of all 14 measured coefficients, typically by a third. Our checks add no k-points between the lines that a note describes, so a value can occasionally be off by several times what they show, above all where many bands cross near an edge, as in a supercell."}, "notes": ["Each mass is that of one parabolic band with as many electrons and the same conductivity or Seebeck coefficient.", "While one sign of carrier conducts, the coefficient depends on how the relaxation time changes with energy, and not on its length. The second set of values has scattering in proportion to the density of states, which in doped crystals missed measurements by more, nearly always falling short, and sometimes had the wrong sign.", "The highest power factor is sought among the dopings of 10¹⁷ to 10²¹ per cm³ that give the coefficient the carriers' own sign, and leave the Fermi level within 0.5 eV of the gap.", "Doping only moves the Fermi level in the static crystal's bands, which is crude at 10²¹ per cm³. Phonon drag and polarons are left out, and whether the crystal can be so doped or so heated isn't calculated.", "The remaining notes are on the crystal's structure and ground state.", "The gap in r²SCAN+rVV10 is typically 20 to 30% too narrow, by our tests."], "caution": "Some of these results are doubtful; see the notes after them.", "values": {"net_doping_per_cm3": [1e+18, 1e+19, 1e+20, 1e+21], "seebeck_coefficient_microvolt_per_K": {"300 K": [-708, -510, -311, -111], "600 K": [-741, -542, -343, -135], "900 K": [-746, -548, -348, -136]}, "seebeck_coefficient_with_scattering_by_density_of_states_microvolt_per_K": {"300 K": [-715, -517, -319, -130], "600 K": [-761, -562, -364, -159], "900 K": [-764, -566, -366, -155]}, "seebeck_coefficient_by_axis_microvolt_per_K": {"best conducting": {"300 K": [-710, -512, -313, -121], "600 K": [-749, -551, -352, -145], "900 K": [-754, -555, -355, -143]}, "second": {"300 K": [-708, -509, -309, -84], "600 K": [-716, -518, -317, -100], "900 K": [-721, -523, -323, -108]}, "third": {"300 K": [-664, -466, -266, -62], "600 K": [-699, -500, -301, -90], "900 K": [-712, -514, -314, -101]}}, "conductivity_over_relaxation_time_1e18_per_ohm_m_s": {"300 K": [0.0039, 0.039, 0.39, 3.5], "600 K": [0.0032, 0.032, 0.32, 2.9], "900 K": [0.0027, 0.027, 0.26, 2.4]}, "conductivity_over_relaxation_time_by_axis_1e18_per_ohm_m_s": {"best conducting": {"300 K": [0.0084, 0.084, 0.84, 7.8], "600 K": [0.0072, 0.072, 0.72, 6.8], "900 K": [0.0063, 0.063, 0.62, 5.7]}, "second": {"300 K": [0.003, 0.03, 0.3, 2.5], "600 K": [0.0022, 0.022, 0.22, 1.7], "900 K": [0.0016, 0.016, 0.16, 1.3]}, "third": {"300 K": [0.00031, 0.0031, 0.029, 0.19], "600 K": [0.00018, 0.0018, 0.017, 0.13], "900 K": [0.00012, 0.0012, 0.012, 0.091]}}, "undoped_seebeck_coefficient_microvolt_per_K": {"900 K": -926}, "undoped_seebeck_coefficient_with_scattering_by_density_of_states_microvolt_per_K": {"900 K": -923}, "undoped_seebeck_coefficient_by_axis_microvolt_per_K": {"best conducting": {"900 K": -930}, "second": {"900 K": -1049}, "third": {"900 K": 93}}, "undoped_conductivity_over_relaxation_time_1e18_per_ohm_m_s": {"900 K": 1e-05}, "undoped_conductivity_over_relaxation_time_by_axis_1e18_per_ohm_m_s": {"best conducting": {"900 K": 2.5e-05}, "second": {"900 K": 6e-06}, "third": {"900 K": 8.3e-07}}, "undoped_carriers_of_each_sign_per_cm3": {"900 K": 3500000000000000.0}, "fermi_level_above_the_conduction_band_bottom_eV": {"300 K": [-0.16, -0.1, -0.04, 0.04], "600 K": [-0.37, -0.25, -0.12, 0.02], "900 K": [-0.57, -0.4, -0.21, -0.01]}, "conductivity_mass_in_electron_masses": {"300 K": [7.2, 7.2, 7.3, 8.1], "600 K": [8.8, 8.8, 8.9, 9.8], "900 K": [11, 11, 11, 12]}, "seebeck_mass_in_electron_masses": {"300 K": [5.3, 5.3, 5.2, 4.1], "600 K": [3.4, 3.4, 3.3, 2.6], "900 K": [2.4, 2.4, 2.3, 1.8]}, "highest_power_factor_over_relaxation_time_1e10_W_per_m_K2_s": {"300 K": 5.5, "600 K": 6.1, "900 K": 5.2}, "doping_at_that_power_factor_per_cm3": {"300 K": 4e+20, "600 K": 5e+20, "900 K": 5e+20}, "seebeck_coefficient_at_that_power_factor_microvolt_per_K": {"300 K": -184, "600 K": -193, "900 K": -200}, "gap_of_these_bands_eV": 2.08}, "structure": {"cell": {"a": 5.959, "b": 7.328, "c": 10.306, "alpha": 70.77, "beta": 81.74, "gamma": 84.43}, "sites": [["Cd", "1a", 0, 0, 0], ["C", "2i", 0.1018, 0.2002, 0.3646], ["C", "2i", 0.1175, 0.1133, 0.2612], ["C", "2i", 0.2196, 0.7328, 0.8048], ["C", "2i", 0.2319, 0.6452, 0.703], ["C", "2i", 0.2733, 0.2885, 0.5461], ["C", "2i", 0.2771, 0.162, 0.4589], ["C", "2i", 0.5009, 0.2249, 0.8837], ["N", "2i", 0.0433, 0.8532, 0.8223], ["N", "2i", 0.0735, 0.6778, 0.6187], ["N", "2i", 0.319, 0.1648, 0.9096], ["N", "2i", 0.4196, 0.0179, 0.4554], ["H", "2i", 0.1236, 0.2634, 0.6236], ["H", "2i", 0.2607, 0.016, 0.2471], ["H", "2i", 0.252, 0.4403, 0.4834], ["H", "2i", 0.35, 0.7057, 0.8732], ["H", "2i", 0.375, 0.5472, 0.6893], ["H", "2i", 0.4258, 0.2608, 0.5976], ["S", "2i", 0.2485, 0.6853, 0.1584]], "relaxed_in": "r²SCAN+rVV10", "starting_structure": "a measured one from the Crystallography Open Database"}, "ground_state": {"method": "r²SCAN+rVV10", "program": "dft", "energy_above_hull_meV_per_atom": 273, "magnetic_order": "none"}, "notes_on_the_results": {"notes": ["The electrons are so heavy that they may hop rather than move in bands, which the calculation assumes.", "The bands have a gap of 2.08 eV, against a gap of 2.08 eV without spin–orbit coupling.", "Within 0.3 eV of their bottom, the conduction bands have minima at the zone-boundary point k = (0.5, 0.5, 0) (one valley). Here k is in the reciprocal axes of the conventional cell. Valleys with a barrier of under 15 meV between them count as one. Where two bands cross, the interpolation can make the crossing look like a valley.", "The sums count the calculated bands' states within 1.2 eV of the band edges, with BoltzTraP2's limit on the Fermi function's argument (fd._FD_XMAX) set to 60. For the second set, our script finds the mean squared velocity at each energy in bins of 0.005 meV, on up to eight randomly shifted k-meshes.", "BoltzTraP2 interpolated the bands from 350 k-points that symmetry leaves distinct, and misses further points near the edges by about 1 meV. The crystal's lattice planes lie up to 9.7 Å apart, so each k-point near a band edge was put on a line of 12 across the zone, at right angles to those planes. As a check, the sums were repeated with lines of half as many, and with a Fourier series that is smoother from one line to the next, each time with other random shifts. That changes the given tables of Seebeck coefficients and conductivities by 3% or less, with a coefficient's size taken as at least 86 μV/K and at most 500.", "The undoped values hang on the gap, and the coefficient above all on the assumption that electrons and holes have the same relaxation time. At 900 K they hold only for a perfect crystal, since a real one's defects can outnumber so few carriers. At 300 and 600 K so few carriers cross the gap that they aren't given.", "The values without an axis are for grains of all orientations side by side. In so low a symmetry the axes are the conductivity's principal ones, which are found anew at each doping and temperature. It can conduct under 5% as well along the third as it does at best, so the coefficient there is of little use.", "The remaining notes are on the crystal's structure and ground state.", "Its volume ends 5% smaller than in the measured structure from which it began. The calculation leaves out thermal and zero-point expansion."]}, "run_times": {"this_property": ["r²SCAN single point, 2 runs (37 atoms): 6 s (24 k-points) and 11 s (105 k-points) on 16 vCPUs (AMD EPYC).", "r²SCAN single point with band energies, 2 runs (37 atoms, 24 k-points): 12 s (bands at 46 k-points) and 21 s (bands at 106 k-points) on 16 vCPUs (AMD EPYC).", "r²SCAN+SOC single point with band energies, 2 runs (37 atoms, 24 k-points): 44 s (bands at 62 k-points) and 46 s (bands at 53 k-points) on 16 vCPUs.", "r²SCAN+SOC single point with band energies, 2 runs (37 atoms, 24 k-points): 78 s (bands at 132 k-points) and 3.1 min (bands at 133 k-points) on 16 vCPUs (Intel Xeon).", "BoltzTraP2, band interpolation and Boltzmann transport, 3 runs (37 atoms, 11 bands): from 10 s (176 irreducible k-points) to 12 s (350 irreducible k-points) on 4 vCPUs (AMD EPYC), summing to 33 s.", "BoltzTraP2, band interpolation and search for valleys (37 atoms, 11 bands, 91 irreducible k-points): 2 s on 4 vCPUs (AMD EPYC).", "Together these used 1.8 vCPU-hours."]}}